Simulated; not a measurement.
{"material": "amorphous Si₄O₅N₂", "defect": "Ti in place of Si", "method": "These results are calculated by density functional theory, in the hybrid HSE06 unless a key names another functional. The film is modelled by 6 periodic cells, with no surface, which were chosen from 32 for a low energy, a wide gap and few dangling bonds. First learned NEP potentials quenched them from the melt at about 4 K/ps and a chosen density, with springs against gas molecules, and the learned PET-MAD-S 1.6 annealed those. r²SCAN then aged each by keeping whichever of over 100 local disturbances lowered it, and r²SCAN+rVV10 relaxed it to zero stress. Plain r²SCAN then relaxed its atoms once more. Each site is a random Si atom of a cell. The film only relaxes about the defect, and isn't melted or annealed with it, so an impurity that was there during growth may be bonded otherwise. Our plane-wave PAW DFT code relaxed each charge at fixed volume and spin, first in r²SCAN (500 eV) from distorted starts and from the neighbouring charges' structures, and then in HSE06 (450 eV) from the best of those, at the k-point (¼, ¼, ¼), with Γ too for the band edges. Spin–orbit coupling and zero-point motion are left out. Charged cells have Kumagai and Oba's correction, and vertical levels that of Gake et al., both in our own code, with the film's dielectric constants from perturbation theory in r²SCAN, at Γ in one to three of its cells.", "known_error": "In our tests, mostly on vacancies, H and main-group guests in oxides and nitrides, a site's thermodynamic level in HSE06 moved by 0.05 eV in VASP at the same structures (root mean square), by 0.2 in a cell four times as large, and by 0.2 with 60% more starts, which moved a mean of six sites by 0.1. Most hardly moved, and a few by 1 eV or more. Those starts moved HSE06's vertical levels by 0.4 eV, and formation energies in both HSE06 and r²SCAN by 0.2, apart from two sites in Si₃N₄. Where we compared them, HSE06's gaps of such cells lay from about 1.5 eV under measured ones (SiO₂ and AlN) to about 1 over (Nb₂O₅), so whether a level near an edge is in a real film's gap isn't settled.", "check_against_measurements": "We found no measured level of an identified defect in an amorphous nitride. In HSE06, eleven vertical levels in amorphous oxides were 0.9 eV from measured absorption, photoemission and detrapping energies (root mean square), which misses our bar of 0.6, though an absorption also has the attraction that these leave out. The error in a change was 1.2 eV, against 2.1 for predicting none. HSE06's thermodynamic levels in two silicate glasses failed against redox potentials in melts: under 80% of pairs were in order, and changes were worse than predicting none. A melt compensates each charge and these cells don't, and the errors follow the defect's charge, by about 1 eV for each unit.", "warnings": ["Some of these results are doubtful; see the notes after them."], "definitions": "A level is the Fermi level at which two relaxed charges are equal in energy, whatever barrier lies between them. A vertical level keeps the atoms of its first charge, and has no attraction between electron and hole. Each method's edges are its own highest filled and lowest empty levels of the same cell with nothing added. They can be tail states, and they and the film's own traps can lie on the miscoordinated atoms that a fast quench leaves. U is the level at which a charge gains an electron less that at which it loses one. It is given only at sites where every carrier is on or beside the defect, and the spin on the Ti changes in both steps with no bond between anions made or broken, so its mean needn't be the difference of the mean levels. A carrier counts as spread if under about half of it lies in a sphere of 15 atoms' volume. So small a cell can't hold a shallow, hydrogen-like state. A state with no unpaired electron is spin-restricted. Each method has its own state of each charge, which is the lowest that it found, except that one with a spread carrier has to be 0.7 eV lower to count, and one with a carrier trapped elsewhere 0.5 eV. Charges that weren't tried can be lower, as the film itself can trap further carriers. A bond is any contact within 0.45 Å of the covalent radii's sum that no third atom bridges at over 80°. Formation energies have the Fermi level at the method's own valence edge, and exchange atoms with ω-Ti and Si. They leave out what the glass itself gained, where undoing the defect shows a gain. If the Ti held all the change, its formal valence would be the charge plus 4. An atom's spin or share is that in its Voronoi cell.", "charges_tried": ["+1", "0", "−1", "−2"], "site": "6 of 6", "place_angstrom": [4.06, 10.2, 0.36], "bonds_of_the_Si_that_was_there_in_r2scan": "O at 1.62, O at 1.67, N at 1.77, N at 1.79 Å", "the_host_cells_atoms_by_number_of_bonds_in_r2scan": {"N": {"2": 1, "3": 19}, "O": {"2": 50}, "Si": {"3": 1, "4": 39}}, "structure_before_relaxing_made_from_the_r2scan_host": {"lattice_angstrom": [[11.639, 0.125, -0.219], [0.125, 11.409, -0.137], [-0.219, -0.137, 11.221]], "positions_angstrom": {"N1": [8.12, 10.41, 4.03], "N2": [9.36, 0.56, 6.52], "N3": [5.11, 6.68, 9.82], "N4": [4.92, 9.62, 1.82], "N5": [10.39, 4.58, 4.05], "N6": [7.69, 3.04, 0.42], "N7": [8.94, 5.2, 1.93], "N8": [-0.1, 7.8, 9.24], "N9": [3.77, 2.01, 8.81], "N10": [6.03, 2.82, 7.15], "N11": [2.62, 10.43, 1.35], "N12": [6.72, 1.04, 2.52], "N13": [0.15, 7.5, 0.45], "N14": [10.82, 1.34, 8.37], "N15": [5.14, 2.8, 1.83], "N16": [5.77, 8.65, 4.25], "N17": [9.09, 8.79, 10.3], "N18": [6.52, 9.17, 8.76], "N19": [7.24, 10.09, 6.27], "N20": [10.32, 3.21, 6.05], "O21": [1.63, 0.79, 9.92], "O22": [9.0, 10.52, 8.47], "O23": [10.14, 2.74, 1.54], "O24": [1.78, 6.83, 2.58], "O25": [3.99, 0.15, 11.02], "O26": [11.39, 1.98, 3.76], "O27": [6.8, 8.66, 0.02], "O28": [10.94, 6.97, 2.81], "O29": [6.47, 1.94, 9.36], "O30": [1.51, 8.33, 7.02], "O31": [6.81, 4.61, 9.1], "O32": [7.72, 3.83, 5.15], "O33": [6.71, 7.11, 2.31], "O34": [9.65, 4.24, 10.77], "O35": [1.25, 3.5, 5.06], "O36": [3.26, 4.7, 9.05], "O37": [4.26, 7.05, 2.67], "O38": [3.21, 3.71, 6.64], "O39": [8.88, 7.87, 1.41], "O40": [0.13, 2.66, 10.81], "O41": [3.54, 6.96, 7.78], "O42": [3.2, 2.75, 0.05], "O43": [8.24, 10.43, 1.23], "O44": [1.72, 5.82, 6.23], "O45": [9.09, 5.71, 6.29], "O46": [4.17, 9.08, 10.32], "O47": [1.31, 2.94, 8.44], "O48": [11.62, 4.85, 1.42], "O49": [5.34, 0.11, 7.84], "O50": [7.44, 6.06, 0.03], "O51": [4.67, 9.39, 6.62], "O52": [8.29, 7.85, 5.11], "O53": [3.16, 5.06, 4.18], "O54": [0.12, 10.09, -0.1], "O55": [5.31, 2.63, 4.48], "O56": [4.01, 0.62, 3.23], "O57": [0.45, 9.22, 2.4], "O58": [0.14, 0.42, 1.9], "O59": [3.25, 4.86, 1.61], "O60": [8.62, 7.87, 7.78], "O61": [3.39, 7.6, 5.29], "O62": [9.38, 0.69, 2.84], "O63": [10.71, 7.83, 6.32], "O64": [7.2, 1.27, 5.3], "O65": [5.22, 4.52, -0.13], "O66": [11.38, 10.12, 7.49], "O67": [0.38, 5.12, 10.25], "O68": [3.37, 9.87, 4.19], "O69": [2.34, 6.84, 10.17], "O70": [8.63, 2.96, 8.0], "Si71": [11.46, 4.39, -0.17], "Si72": [0.51, 1.89, 9.44], "Si73": [4.17, 3.78, 0.84], "Si74": [3.1, 5.95, 2.8], "Si75": [10.68, 1.49, 2.4], "Si76": [2.38, 4.53, 5.5], "Si77": [6.56, 2.73, 5.54], "Si78": [10.83, 8.68, 10.42], "Si79": [3.13, 1.33, 10.28], "Si80": [7.97, 6.51, 1.48], "Si81": [9.78, 2.12, 7.2], "Si82": [5.96, 10.03, 7.37], "Si83": [7.32, 9.12, 4.83], "Si84": [7.12, 3.17, 8.47], "Si85": [9.25, 4.4, 5.37], "Si86": [10.52, 5.41, 2.57], "Si87": [3.54, 6.28, 9.24], "Si88": [11.34, 3.29, 4.67], "Si89": [5.46, 8.11, 2.62], "Si90": [0.43, 7.6, 2.13], "Si91": [8.14, 11.36, 5.52], "Si92": [6.05, 5.34, 10.33], "Si93": [9.06, 3.79, 0.85], "Si94": [4.32, 8.9, 5.12], "Si95": [8.29, 9.09, 8.79], "Si96": [2.52, 7.18, 6.57], "Si97": [2.87, 3.36, 8.21], "Si98": [8.32, 9.03, 0.45], "Si99": [0.73, 6.69, 10.3], "Si100": [0.03, 8.41, 7.64], "Si101": [8.13, 11.3, 2.59], "Si102": [9.18, 7.32, 6.36], "Si103": [0.88, 10.41, 1.33], "Si104": [5.59, 8.34, 9.97], "Si105": [10.26, 11.23, 7.73], "Si106": [6.69, 2.3, 1.39], "Si107": [5.2, 1.7, 3.16], "Si108": [5.31, 1.65, 8.22], "Si109": [3.7, 10.49, 2.74], "Ti110": [4.06, 10.2, 0.36]}}, "gap_in_hse06_ev": 5.7, "gap_in_r2scan_ev": 4.69, "levels": [{"charges": "+1/0", "above_valence_edge_in_hse06_ev": 0.12, "below_conduction_edge_in_hse06_ev": 5.58, "above_valence_edge_in_r2scan_ev": -0.37, "notes_on_hse06": ["Here a carrier lies mainly on the film's atoms beyond the defect's first neighbours at charge +1, in a trap that the film has anyway or that the defect made."]}, {"charges": "0/−1", "above_valence_edge_in_hse06_ev": 3.52, "below_conduction_edge_in_hse06_ev": 2.18, "above_valence_edge_in_r2scan_ev": 3.1}, {"charges": "−1/−2", "above_valence_edge_in_hse06_ev": 4.66, "below_conduction_edge_in_hse06_ev": 1.04, "above_valence_edge_in_r2scan_ev": 3.65}], "vertical_levels": [{"from_charge": "0", "to_charge": "−1", "above_valence_edge_in_hse06_ev": 4.62, "below_conduction_edge_in_hse06_ev": 1.08}, {"from_charge": "−1", "to_charge": "0", "above_valence_edge_in_hse06_ev": 2.45, "below_conduction_edge_in_hse06_ev": 3.25}, {"from_charge": "−1", "to_charge": "−2", "above_valence_edge_in_hse06_ev": 6.87, "below_conduction_edge_in_hse06_ev": -1.17, "notes_on_hse06": ["Here it lies within the conduction band."]}, {"from_charge": "−2", "to_charge": "−1", "above_valence_edge_in_hse06_ev": 1.84, "below_conduction_edge_in_hse06_ev": 3.86}], "u_by_charge_in_hse06_ev": {"−1": 1.14}, "states_in_hse06": [{"charge": "+1", "unpaired_electrons": 1, "carriers": "some trapped elsewhere in the film", "lowest_of_the_charges_tried_at_fermi_levels": "below 0.12 eV", "formation_energy_in_r2scan_ev": -0.58, "correction_included_in_hse06_ev": 0.44, "bonds_of_the_added_Ti": "O at 1.79, O at 1.85, N at 1.92, N at 1.95 Å", "atoms_with_most_spin": [{"atom": "N6", "spin": 0.8, "from_the_added_atom_angstrom": 5.6, "bonds": "Si at 1.64, Si at 1.70 Å"}], "other_minima": [{"uncorrected_energy_over_this_in_hse06_ev": 0.12, "unpaired_electrons": 1}], "unpaired_electrons_tried_in_either_method": [1], "starts": {"HSE06": 3, "r²SCAN": 9}, "largest_force_ev_per_angstrom": 0.03, "relaxed_positions_of_atoms_that_moved_over_0.15_angstrom": {"N11": [2.54, 10.48, 1.49], "O23": [9.97, 2.68, 1.51], "O25": [4.08, 0.33, 10.97], "O46": [4.19, 9.03, 10.13], "O65": [5.34, 4.4, -0.15], "Si106": [6.58, 2.19, 1.34]}}, {"charge": "0", "unpaired_electrons": 0, "lowest_of_the_charges_tried_at_fermi_levels": "above 0.12 eV and below 3.52 eV", "formation_energy_in_r2scan_ev": -0.95, "bonds_of_the_added_Ti": "O at 1.79, O at 1.84, N at 1.93, N at 1.95 Å", "unpaired_electrons_tried_in_either_method": [0], "starts": {"HSE06": 1, "r²SCAN": 7}, "largest_force_ev_per_angstrom": 0.027, "relaxed_positions_of_atoms_that_moved_over_0.15_angstrom": {"N11": [2.55, 10.44, 1.49], "O25": [4.06, 0.3, 10.96], "O46": [4.19, 9.02, 10.11]}}, {"charge": "−1", "unpaired_electrons": 1, "carriers": "on or beside the defect", "lowest_of_the_charges_tried_at_fermi_levels": "above 3.52 eV and below 4.66 eV", "formation_energy_in_r2scan_ev": 2.15, "correction_included_in_hse06_ev": 0.28, "bonds_of_the_added_Ti": "O at 1.85, O at 1.88, N at 2.06, N at 2.10 Å", "atoms_with_most_spin": [{"atom": "Ti110", "spin": 0.9}], "unpaired_electrons_tried_in_either_method": [1], "starts": {"HSE06": 1, "r²SCAN": 9}, "largest_force_ev_per_angstrom": 0.033, "relaxed_positions_of_atoms_that_moved_over_0.15_angstrom": {"N4": [4.87, 9.45, 1.99], "N11": [2.52, 10.49, 1.6], "N16": [5.82, 8.53, 4.38], "O25": [4.08, 0.37, 10.89], "O37": [4.35, 6.86, 2.79], "O42": [3.14, 2.87, -0.06], "O46": [4.23, 9.01, 10.0], "O58": [-0.01, 0.4, 1.93], "O68": [3.43, 9.88, 4.35]}}, {"charge": "−2", "unpaired_electrons": 0, "carriers": "on or beside the defect", "lowest_of_the_charges_tried_at_fermi_levels": "above 4.66 eV", "formation_energy_in_r2scan_ev": 5.8, "correction_included_in_hse06_ev": 1.09, "bonds_of_the_added_Ti": "O at 1.80, O at 1.81, N at 2.13, N at 2.19, Si at 2.70 Å", "other_minima": [{"uncorrected_energy_over_this_in_hse06_ev": 0.43, "unpaired_electrons": 2, "carriers": "some trapped elsewhere in the film"}], "unpaired_electrons_tried_in_either_method": [0, 2], "starts": {"HSE06": 2, "r²SCAN": 16}, "largest_force_ev_per_angstrom": 0.024, "relaxed_positions_of_atoms_that_moved_over_0.15_angstrom": {"N4": [5.0, 9.56, 1.96], "N6": [7.62, 2.74, 0.48], "N11": [2.73, 10.67, 1.45], "N15": [5.08, 2.55, 1.7], "N16": [5.8, 8.55, 4.36], "O21": [1.49, 0.81, 9.78], "O25": [5.61, 0.27, 11.4], "O34": [9.47, 4.12, 10.8], "O39": [8.91, 7.74, 1.33], "O42": [3.12, 2.74, -0.09], "O43": [8.32, 10.32, 1.32], "O46": [4.35, 9.29, 10.15], "O54": [0.27, 10.12, -0.05], "O55": [5.38, 2.75, 4.38], "O56": [4.18, 0.56, 3.44], "O57": [0.61, 9.18, 2.4], "O67": [0.1, 5.18, 10.16], "Si71": [11.28, 4.39, -0.23], "Si73": [4.15, 3.62, 0.8], "Si79": [3.04, 1.19, 10.23], "Si93": [8.9, 3.61, 0.89], "Si103": [1.05, 10.45, 1.4], "Si106": [6.48, 1.72, 1.01], "Ti110": [4.53, 10.7, 0.21]}}], "notes_on_the_results": {"warnings": ["HSE06 often shares a hole between two O in silica, as at five of our six sites of Al there, where spin resonance finds it on one."]}}